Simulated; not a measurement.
{"molecule": "n-C4H10", "what": "The cross section and rate for the ionisation of butane by electrons, with its polarisability, in the gas", "formula": "C4H10", "smiles": "CCCC", "about": "Each species is calculated as one molecule in vacuum, in its lowest form found. Molecules are chosen to fill series, and some have never been made.", "series": ["The ions of alkanes, in the gas"], "method": {"structure": "The lowest form found of the neutral, a singlet, from starts that the learned potential OrbMol-v2 proposed. It was relaxed in ωB97X-D3(BJ), in PySCF.", "cross_section": "The binary-encounter-Bethe (BEB) model of Kim and Rudd (Phys. Rev. A 50, 3954), a formula with no fitted constant, on the binding and kinetic energies of Hartree–Fock orbitals from PySCF 2.15.1. Those are in def2-TZVP. The level with the largest share (57%) of the orbital that ωB97X-D3(BJ)'s ion lacks is moved to ωB97M-V's vertical ionisation energy, as is any that lies above that, and the others keep Hartree–Fock's energies, which are often too deep. The rates depend strongly on those levels, so they're rougher than the peak. It's the total over all the ions that a collision gives, but leaves out excitation followed by autoionisation. Orbitals of like energies are listed together.", "on_G₀W₀'s_levels": "The same sum, on ωB97X-D3(BJ)'s orbitals in that basis, with their binding energies from PySCF's G₀W₀ (density-fitted, by analytic continuation), and with no level moved. Each estimates a band of the photoelectron spectrum, without spin–orbit coupling, though beyond about 20 eV a real band often breaks up into satellites. Levels that DFT puts deeper than 40 eV only keep DFT's energies, and are marked so. A level's make-up is Löwdin's, in the free atoms' orbitals.", "dipole_and_polarisability": "ωB97M-V without its VV10 term, in PySCF, with all electrons in x2c-TZVPPall and diffuse functions. The polarisability is the electronic part alone, from the dipole in small static fields."}, "checks_against_measurements": ["On 13 measured peak cross sections of main-group molecules (etchants, CO2 and halides of Si, Ga, Ge and Sn), BEB on Hartree–Fock's levels is off by a mean of 1.54 Å² (20.6%), and it misses the limits that were set beforehand (20% in values, 50% in their differences, and 85% of those with the right sign). Its mean signed error is -9.8%, and its largest is 3.71 Å². Its differences between related molecules are 38% off, and 10 of the 11 that are clearly not zero have the right sign. On those 13, BEB on G₀W₀'s levels is off by 22.7%, and misses the limits too. On 7 more (alcohols, oxides of nitrogen and C2H2), which are too few to judge, the two are off by 12.5% and 20.6%, or 16.1% and 19.5% with a rough value for SiMe4.", "The rates, and the cross sections away from the peak, aren't checked.", "On 240 measured photoelectron bands up to 20 eV, of 50 small closed-shell molecules with no metal (matched in order), G₀W₀ is off by a mean of 0.24 eV (1.6%) and at most 1.0 eV, which passes the limit of 3% that was set beforehand. On 58 measured first bands of closed shells, many with heavy atoms, G₀W₀ is off by a mean of 0.15 eV (1.3%) and at most 0.5 eV, which passes the limit of 3% that was set beforehand. Radicals' aren't checked.", "On 16 measured polarisabilities (of hydrides, halides, three metallocenes and OsO4), ωB97M-V is off by a mean of 0.31 Å³ (3.6%), which passes the limit of 6% that was set beforehand, as do its trends. Its mean signed error is -2.2%, and its largest is 0.93 Å³. Its differences between related molecules are 11% off, and 23 of the 23 that are clearly not zero have the right sign."], "doubts": ["Some of these results are doubtful; see the notes after them."], "vertical_ionisation_energy_eV": {"ωB97M-V": 11.34, "PBE0-D3(BJ)": 11.07, "r²SCAN-D4": 10.81, "B2GP-PLYP-D3(BJ)": 11.39, "CCSD(T)": 11.58}, "Hartree–Fock_orbitals_[binding_eV,kinetic_eV,electrons]": [[12.4, 34.0, 2, "moved to the ionisation energy"], [12.5, 27.9, 2], [12.8, 33.9, 2], [13.4, 28.2, 2], [14.0, 29.2, 2], [15.3, 25.5, 2], [15.7, 27.5, 4], [17.3, 22.6, 2], [21.3, 31.8, 2], [23.3, 35.5, 2], [26.6, 35.2, 2], [29.0, 34.5, 2], [305.2, 435.9, 8]], "BEB_cross_section_Å²": {"12 eV": 0.0611, "15 eV": 0.899, "20 eV": 3.38, "30 eV": 7.17, "50 eV": 10.4, "70 eV": 11.1, "100 eV": 10.8, "200 eV": 8.56, "500 eV": 4.99, "1000 eV": 3.02}, "its_peak": {"eV": 75, "Å²": 11.1}, "BEB_rate_coefficient_for_Maxwellian_electrons_m³_per_s": {"kT = 2 eV": {"value": 1.3e-16, "with_the_methods'_highest_and_lowest_ionisation_energies": [1.2e-16, 1.4e-16]}, "kT = 3 eV": {"value": 1.4e-15, "with_the_methods'_highest_and_lowest_ionisation_energies": [1.4e-15, 1.5e-15]}, "kT = 5 eV": {"value": 1.1e-14, "with_the_methods'_highest_and_lowest_ionisation_energies": [1.1e-14, 1.2e-14]}, "kT = 10 eV": {"value": 6.9e-14, "with_the_methods'_highest_and_lowest_ionisation_energies": [6.8e-14, 7.1e-14]}}, "on_G₀W₀'s_levels": {"G₀W₀_levels_[binding_eV,kinetic_eV,electrons,make-up]": [[11.8, 34.5, 2, "71% C 2p, 27% H 1s"], [12.0, 28.4, 2, "53% H 1s, 46% C 2p"], [12.1, 34.8, 2, "74% C 2p, 23% H 1s"], [12.8, 28.9, 2, "54% C 2p, 44% H 1s"], [13.3, 29.8, 2, "62% C 2p, 36% H 1s"], [14.6, 26.0, 2, "63% C 2p, 34% H 1s"], [14.8, 28.2, 4, "72% C 2p, 24% H 1s"], [16.2, 23.0, 2, "67% C 2p, 27% H 1s"], [19.4, 32.5, 2, "35% H 1s, 33% C 2p"], [20.9, 36.5, 2, "43% C 2s, 35% H 1s"], [23.5, 36.1, 2, "54% C 2s, 29% H 1s"], [25.3, 35.2, 2, "65% C 2s, 25% H 1s"], [279.2, 435.5, 8, "99% C 1s", "DFT's"]], "BEB_cross_section_Å²": {"12 eV": 0.0218, "15 eV": 1.13, "20 eV": 3.95, "30 eV": 8.12, "50 eV": 11.5, "70 eV": 12.1, "100 eV": 11.7, "200 eV": 9.21, "500 eV": 5.34, "1000 eV": 3.22}, "its_peak": {"eV": 73, "Å²": 12.1}, "BEB_rate_coefficient_for_Maxwellian_electrons_m³_per_s": {"kT = 2 eV": 1.5e-16, "kT = 3 eV": 1.7e-15, "kT = 5 eV": 1.3e-14, "kT = 10 eV": 7.8e-14}, "agreement": "Its first level, at 11.78 eV, is 4% above ωB97M-V's vertical ionisation energy. Its peak is 9% above that on Hartree–Fock's levels, and its rate at kT = 3 eV is 20% above theirs."}, "in_ωB97M-V": {"dipole_moment_D": 0.0, "mean_polarisability_Å³": 8.03}, "atoms_in_ωB97X-D3(BJ)_Å": "C 0.000 0.000 0.000; C -1.401 -0.509 0.335; C -2.490 0.097 -0.552; C -3.891 -0.411 -0.217; H 0.064 1.095 0.118; H 0.269 -0.236 -1.043; H 0.763 -0.452 0.653; H -1.429 -1.609 0.241; H -1.633 -0.290 1.393; H -2.259 -0.122 -1.610; H -2.462 1.198 -0.458; H -3.955 -1.506 -0.335; H -4.655 0.041 -0.870; H -4.161 -0.176 0.826", "notes_on_the_results": {"doubts": ["In B2GP-PLYP-D3(BJ), n-C4H10⁺ at the neutral's structure slid away from the electronic state that it started in."]}, "run_times": ["ωB97X-D3(BJ) relaxations of a neutral species, with its vibrations, and its single points in four functionals and with spin–orbit coupling, and its ions at that structure, its Hartree–Fock orbitals and its dipole in small fields, in PySCF (14 atoms): 413 s on 4 vCPUs (AMD EPYC).", "ωB97X-D3(BJ) single points of a neutral and its cation, with the neutral's Hartree–Fock orbitals and G0W0 levels, in PySCF (14 atoms): 33 s on 4 vCPUs (AMD EPYC)."]}